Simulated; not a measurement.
{"formula": "MoOF4", "space_group": "P2_1/c", "property": "effective masses", "method": {"name": "r²SCAN+rVV10 without spin–orbit coupling or phonons, as the bare bands' conductivity masses, averaged over each edge's carriers at 300 K", "program": "The DFT code and BoltzTraP2 26.3.1"}, "notes": ["A carrier's mass is the harmonic mean over directions.", "The distance to the next band is the least at one k-point, among the states within 0.1 eV of the edge.", "A density-of-states mass gives the effective density of states at 300 K, and can lie under the conductivity mass where a band isn't parabolic.", "Values are capped at 50 mₑ. A heavier mass is only rough, and the interpolation's noise can make it far too light.", "Coordinates of k are in the reciprocal axes of the conventional cell.", "The remaining notes are on the crystal's structure and ground state.", "In a wide-gap oxide of Ti, V, Nb, Ta, Mo or W, the gap in r²SCAN+rVV10 is typically 0 to 15% below the measured edge of absorption, by our tests."], "caution": "Some of these results are doubtful; see the notes after them.", "values": {"electron_mass_mₑ": "over 50", "electron_masses_by_direction_mₑ": {"along b": "over 50", "at 11° from [101]": "over 50", "at 9° from [10−1]": "over 50"}, "electron_density_of_states_mass_mₑ": 27, "effective_density_of_conduction_states_at_300_K_per_cm3": 3.6e+21, "conduction_bottom_at": "zone-boundary point k = (0, 0.5, 0.5)", "distance_to_the_next_conduction_band_eV": 0.0, "hole_mass_mₑ": 30, "hole_masses_by_direction_mₑ": {"along b": 22, "along [10−1]": 28, "at 19° from [101]": "over 50"}, "hole_density_of_states_mass_mₑ": 19, "effective_density_of_valence_states_at_300_K_per_cm3": 2.1e+21, "valence_top_at": "near k = (0.3, 0, −0.25)", "distance_to_the_next_valence_band_eV": 0.0}, "structure": {"cell": {"a": 5.364, "b": 16.391, "c": 7.669, "beta": 92.29}, "sites": [["Mo", "4e", 0.2334, 0.1087, 0.0928], ["Mo", "4e", 0.241, 0.6429, 0.0108], ["O", "4e", 0.0624, 0.6399, 0.8307], ["O", "4e", 0.3853, 0.0717, 0.9277], ["F", "4e", 0.0124, 0.1613, 0.3202], ["F", "4e", 0.0889, 0.582, 0.4723], ["F", "4e", 0.1926, 0.2158, 0.0279], ["F", "4e", 0.2305, 0.5375, 0.0917], ["F", "4e", 0.2496, 0.0241, 0.2503], ["F", "4e", 0.3007, 0.753, 0.0377], ["F", "4e", 0.4505, 0.1271, 0.5757], ["F", "4e", 0.5099, 0.1506, 0.2349]], "relaxed_in": "r²SCAN+rVV10", "starting_structure": "a measured one from the Crystallography Open Database"}, "ground_state": {"method": "r²SCAN+rVV10", "program": "dft", "energy_above_hull_meV_per_atom": 0, "magnetic_order": "none"}, "notes_on_the_results": {"notes": ["Electrons, whose edge lies at the zone-boundary point k = (0, 0.5, 0.5): 67 mₑ along b, 79 at 11° from [101] and 170 at 9° from [10−1], with a harmonic mean of 90. Their density-of-states mass, with all bands and valleys, is 27.5 mₑ. Two bands meet at the edge.", "Holes, whose edge lies at a point near k = (0.3, 0, −0.25): 21.5 mₑ along b, 28.4 along [10−1] and 58 at 19° from [101], with a harmonic mean of 30.4. Their density-of-states mass, with all bands and valleys, is 18.8 mₑ. At the edge's own wavevector, the next band lies 0.06 eV lower. Among the states within 0.1 eV of the edge, that vertical distance falls to zero.", "HSE06 puts the valence top at Γ, so the holes' masses may differ from these.", "The interpolation failed our checks on a uniform k-mesh of 84 points, so these masses are from one of 600, with any finer points near the band edges.", "The remaining notes are on the crystal's structure and ground state.", "Its volume ends 8% smaller than in the measured structure from which it began. The calculation leaves out thermal and zero-point expansion."], "on_the_method": {"known_error": "We have no test on bands as narrow as its electrons' and holes', whose masses depend strongly on the functional, and whose real carriers often hop as small polarons."}}, "run_times": {"this_property": ["r²SCAN+rVV10 single point with band energies, 28 runs (48 atoms, 18 k-points): from 11 s (bands at 2 k-points) to 2.6 min (bands at 320 k-points) on 16 vCPUs (AMD EPYC), summing to 40 min.", "BoltzTraP2, band interpolation and Boltzmann transport, 2 runs (48 atoms, 24 bands): 6 s (115 irreducible k-points) and 11 s (434 irreducible k-points) on 4 vCPUs (AMD EPYC).", "BoltzTraP2, band interpolation and Boltzmann transport (48 atoms, 24 bands, 3,855 irreducible k-points): 5.0 min on 32 vCPUs (Intel Xeon).", "Together these used 13 vCPU-hours."]}}